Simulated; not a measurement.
{"formula": "Sc8Zr4In", "space_group": "C2/m", "property": "electric field gradients and quadrupole couplings", "method": {"name": "r²SCAN", "program": "dft", "known_error": "In our tests on 74 crystals, none a known magnet or with a U, 83 quadrupole couplings lay typically 10% from the measured ones, but small ones can be far off, and in four salts with nearly degenerate d orbitals Fe's Mössbauer splittings were mostly 1.6 to 3 times too large."}, "notes": ["The gradients are for atoms at rest. Vzz is the tensor's principal value of largest size. A coupling is the size of eQVzz/h, for the isotope's tabulated quadrupole moment Q (Stone, IAEA, INDC(NDS)-0833, 2021). A site's number counts its element's sites in the structure's order.", "Spin–orbit coupling is left out, which can move the gradients at and beside In. In our tests it moved some heavy elements' by next to nothing, and Bi's in Bi₂Se₃ by over half.", "The gradients are those of the magnetic state, whose order, uneven filling of the orbitals or slight distortion can give a site a gradient or an asymmetry that the structure's symmetry forbids. Where it makes a site's atoms differ, the largest is given. An NQR line leaves out the hyperfine field of that order, which would split it."], "caution": "Some of these results are doubtful; see the notes after them.", "structure": {"cell": {"a": 15.654, "b": 3.217, "c": 12.81, "beta": 106.26}, "sites": [["Sc", "4i", 0.2589, 0, 0.2965], ["Sc", "4i", 0.3169, 0, 0.947], ["Sc", "4i", 0.4333, 0, 0.777], ["Sc", "4i", 0.4601, 0, 0.3876], ["Zr", "4i", 0.1203, 0, 0.8237], ["Zr", "4i", 0.1557, 0, 0.4724], ["In", "2a", 0, 0, 0]], "relaxed_in": "r²SCAN", "starting_structure": "a calculated one from the Alexandria database"}, "values": {"sites": {"Sc1": {"Vzz_1e21_V_per_m2": 1.49, "asymmetry": 0.6, "isotope": "45Sc", "quadrupole_coupling_size_MHz": 7.95, "highest_NQR_line_MHz": 1.64}, "Sc2": {"Vzz_1e21_V_per_m2": -1.39, "asymmetry": 0.67, "isotope": "45Sc", "quadrupole_coupling_size_MHz": 7.39, "highest_NQR_line_MHz": 1.51}, "Sc3": {"Vzz_1e21_V_per_m2": 0.88, "asymmetry": 0.88, "isotope": "45Sc", "quadrupole_coupling_size_MHz": 4.67, "highest_NQR_line_MHz": 0.919}, "Sc4": {"Vzz_1e21_V_per_m2": 1.45, "asymmetry": 0.01, "isotope": "45Sc", "quadrupole_coupling_size_MHz": 7.71, "highest_NQR_line_MHz": 1.65}, "Zr1": {"Vzz_1e21_V_per_m2": -3.94, "asymmetry": 0.91, "isotope": "91Zr", "quadrupole_coupling_size_MHz": 16.7, "highest_NQR_line_MHz": 4.5}, "Zr2": {"Vzz_1e21_V_per_m2": -6.17, "asymmetry": 0.69, "isotope": "91Zr", "quadrupole_coupling_size_MHz": 26.3, "highest_NQR_line_MHz": 7.31}, "In": {"Vzz_1e21_V_per_m2": 12.3, "asymmetry": 0.57, "Vzz_axis": "along b (towards a neighbouring In)", "isotope": "115In", "quadrupole_coupling_size_MHz": 230, "highest_NQR_line_MHz": 37.3}}}, "ground_state": {"method": "r²SCAN", "program": "dft", "energy_above_hull_meV_per_atom": 90, "magnetic_order": "ferromagnetic", "kind_of_order_is_decided_in_this_method": false}, "notes_on_the_results": {"notes": ["By Löwdin's projections, In's p orbital along the axis of Vzz holds 0.73 electrons, and the two across it 1.02 each on average. These counts move charge from anions to cations, so they compare only between sites with like neighbours, and to about 0.03 electron. In our tests such counts followed large changes of a gradient, but not always those of about 10%.", "At Sc1, Sc2, Sc3, Sc4, Zr1 and Zr2, a coarser mesh of k-points may change the gradient by up to a quarter, or by 0.04 × 10²¹ V/m² where it is small.", "Where the asymmetry is near 1, Vzz's sign and axis say little.", "The remaining notes are on the crystal's structure and ground state.", "The magnetic order is undecided, since the lowest states are too close to rank with confidence. DFT often gives a metal weak moments that the real one lacks, so this one's may not be real."]}, "run_times": {"this_property": ["r²SCAN single point with electric field gradients, 2 runs (13 atoms, spin-polarised): 77 s (324 k-points) and 3.2 min (735 k-points) on 16 vCPUs (AMD EPYC).", "r²SCAN single point (13 atoms, 324 k-points, spin-polarised): 99 s on 16 vCPUs (AMD EPYC).", "Together these used 98 vCPU-minutes."]}}